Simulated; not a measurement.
{"step": "TiCpCl3* + Si* → TiCpCl2* + SiCl*", "abbreviations": {"Cp": "cyclopentadienyl, C5H5"}, "face": "TiSi(210)", "about": "Part of a network of reactions for the thermal atomic layer deposition of TiSi on itself. The slab was cut from the crystal at rev-vdW-DF2's lattice (a = 6.520, b = 3.632, c = 4.994 Å), and is 8.2 Å thick, with its lowest 56% of atoms held and Si outermost. In rev-vdW-DF2 it had the lowest surface energy of 38 endings of 9 low-index faces that aren't polar, each in its smallest cell, at chemical potentials midway between those of the film's equilibria with its two neighbouring solids. In rev-vdW-DF2's tests of this slab with Cl, CO and an adatom, a finer k-mesh than the energies' moved an energy of adsorption by up to 0.005 eV (0.3%), a wider cell (where the site was the same) by 0.006 eV (0.4%), and more held layers by 0.03 eV (1.6%), where the percentages are of those energies' mean size.", "method": "Plane-wave PAW DFT in our DFT code. rev-vdW-DF2 made the structures and vibrations, from starts that learned potentials proposed, and r²SCAN+rVV10, optB88-vdW and RPBE are single points on those structures. optB88-vdW is close kin to rev-vdW-DF2, so their agreement shows little, and RPBE has no dispersion, so it binds large fragments too weakly. A star marks what is adsorbed. Each fragment is alone in its cell on a clean face, where a film that grows is crowded and rough. Energies are electronic, with no zero-point energy unless they say so. The slab is Ti64Si64, with its lowest 72 atoms held, in a cell of 1.95 nm² by 27.5 Å, with a dipole correction. Its k-mesh is 2×2 shifted for structures and 2×2 shifted for energies, which are extrapolated from a Gaussian smearing of 0.2 eV. Each energy had a search for lower electronic states. rev-vdW-DF2's also tested for a magnet, and the other methods have spin only where it found one. Wavenumbers are with the slab held still, so by the reduced mass the stretch of a bond to one of its atoms is too low, by up to about half where that atom is much the lighter. Reactants and products are each at their lowest found, and apart, from runs that aren't among those timed here. For a metal complex that any cycle doses, a whole silane, H2, O2, O3 and N2O, that is only among the forms in which it lands from the gas. Atoms count as bonded within 1.22 times the sum of their covalent radii plus 0.1 Å, and hollows of different stacking aren't told apart.", "search": "The learned potential PET-MAD began 36 scans and 80 guesses with the bonds half made, and refined the lowest, which it also tried at 24 other places. Another learned potential climbed from 32 copies of the lowest tops. DFT tried 3 of the lowest paths, and a lower one may exist. Moves between sites and conformers are taken to be faster than the step. One calculator jumped between all these structures, which is the likely cause of any warning on its trajectory's energy.", "known_errors": ["Against 15 barriers of small molecules on Ru, Rh, Ir and NiAl, derived from measurements (three are those of functionals that match molecular beams, one of them RPBE), the mean absolute error was 0.41 eV (46% of the mean size) in rev-vdW-DF2, 0.50 (55%) in r²SCAN+rVV10, 0.35 (39%) in optB88-vdW and 0.16 (18%) in RPBE. On average rev-vdW-DF2 put the 7 from the gas 0.56 eV (77%) too low, the 5 splittings on the surface 0.29 eV (31%) too low and the 3 recombinations 0.28 eV (22%) too high. In rev-vdW-DF2, 29 differences between them of over 0.2 eV (0.87 on average) were 58% off, and 86% had the right sign. So rev-vdW-DF2 missed our pass mark (0.2 eV and 25%, with differences under 50% off and 85% right in sign). RPBE met it. Trends between faces are barely tested. No measured case had a halogen, a precursor or a large ligand, or was on Mo or a silicide.", "In all 26 whole reactions that were checked against tabulated enthalpies (of metal halides, carbonyls and RuO₄), all four methods put the way from the gaseous precursor to the film too far uphill, by a mean 1.6 to 1.9 eV a molecule (47% to 57% of the mean size). Their spread doesn't show this error, and how it's shared among the steps is unknown.", "A random 162 steps were searched again on PET-MAD alone, about three times as hard and from another seed. In rev-vdW-DF2 its top was over 0.1 eV lower (about 14% of a typical barrier) in 24, and that much higher in 11. Only 10 of the lower ones were converged saddles that lead to the products, and those were at most 0.5 eV lower.", "As a test of the program alone, VASP made r²SCAN+rVV10 single points on the same structures for 1099 steps of smaller fragments without spin. Its barriers differed from our DFT code's by a mean 0.004 eV (0.6% of their mean size), and by at most 0.03."], "outcome": "The top is a saddle that was converged on DFT's forces, with a negative curvature along its mode. DFT relaxations from its two sides gave the structures before and after it. Those could stop at 0.05 eV/Å, so either may be a shelf and no true minimum. It's the highest point of a path of several stages, not all of which DFT followed.", "top_above_the_reactants_eV": {"rev-vdW-DF2": 0.59, "r²SCAN+rVV10": 0.65, "optB88-vdW": 0.63, "RPBE": 0.55, "range": "0.10 eV, 17% of their mean size (0.06 eV without RPBE)"}, "reaction_energy_eV": {"rev-vdW-DF2": -0.27, "r²SCAN+rVV10": -0.18, "optB88-vdW": -0.21, "RPBE": -0.2, "range": "0.09 eV, 42% of their mean size (0.09 eV without RPBE)", "signs": "agree"}, "rates": {"about": "By transition-state theory, at kT/h over the highest in free energy of the top and the two sides, with no tunnelling, diffusion or count of equivalent paths. Where two fragments meet, a constant is per site, and is to be multiplied by both coverages. The adsorbate's atoms vibrate harmonically on a rigid slab, with imaginary modes and those under 50 cm⁻¹ raised to that, which understates the entropy of what is loosely bound.", "°C": [200, 300, 400], "forward": {"rev-vdW-DF2_zero_point_change_to_the_top_eV": 0.0, "rev-vdW-DF2_prefactor_over_the_top_at_300_°C_per_s": "1.8e+12", "log10_rate_constant_per_s": {"rev-vdW-DF2": [6.0, 7.1, 7.9], "r²SCAN+rVV10": [5.4, 6.6, 7.5], "optB88-vdW": [5.6, 6.7, 7.6], "RPBE": [6.5, 7.5, 8.2], "range": [1.1, 0.9, 0.7], "range_without_RPBE": [0.6, 0.5, 0.4]}}, "backward": {"rev-vdW-DF2_zero_point_change_to_the_top_eV": 0.01, "rev-vdW-DF2_prefactor_over_the_top_at_300_°C_per_s": "4.1e+12", "log10_rate_constant_per_s": {"rev-vdW-DF2": [3.3, 4.9, 6.1], "r²SCAN+rVV10": [3.7, 5.3, 6.4], "optB88-vdW": [3.5, 5.1, 6.3], "RPBE": [4.5, 5.9, 6.9], "range": [1.2, 1.0, 0.8], "range_without_RPBE": [0.4, 0.4, 0.3]}}}, "in_rev-vdW-DF2": {"apart": {"TiCpCl3*": "Ti to 1 Si; Cl to 1 Ti (×3)", "Si*": "Si to 2 Si and 3 Ti", "TiCpCl2*": "Ti to 2 Si and 3 Ti; Cl to 1 Ti (×2)", "SiCl*": "Si to 1 Si and 2 Ti; Cl to 1 Ti"}, "along_the_path": {"before": {"eV_against_the_top_on_the_structures_mesh": -0.01, "parting_Ti1–Cl12_Å": 2.65, "forming_Cl12–Si15_Å": 2.39, "bonded": "Ti to 2 Si and 1 Ti; Cl to 1 Ti (×2); Si to 2 Si and 2 Ti"}, "top": {"eV_against_the_top_on_the_structures_mesh": 0.0, "parting_Ti1–Cl12_Å": 2.98, "forming_Cl12–Si15_Å": 2.25, "bonded": "Ti to 2 Si and 1 Ti; Cl to 1 Ti (×2); Si to 2 Si and 2 Ti"}, "after": {"eV_against_the_top_on_the_structures_mesh": -0.35, "parting_Ti1–Cl12_Å": 5.94, "forming_Cl12–Si15_Å": 2.12, "bonded": "Ti to 2 Si and 2 Ti; Cl to 1 Ti (×2); Si to 2 Si and 2 Ti"}}, "at_the_top": {"bonds_to_the_slab_Å": {"Ti1–Si(s)": [2.71, 2.76], "Ti1–Ti(s)": [3.35], "Cl13–Ti(s)": [2.36], "Cl14–Ti(s)": [2.33], "Si15–Si(s)": [2.52, 2.54], "Si15–Ti(s)": [2.69, 2.75]}, "own_bonds_Å": {"Ti1–C2": 2.38, "Ti1–C4": 2.42, "C2–C4": 1.43, "Ti1–C6": 2.43, "C4–C6": 1.41, "Ti1–C8": 2.38, "C6–C8": 1.42, "Ti1–C10": 2.37, "C2–C10": 1.41, "C8–C10": 1.42, "Ti1–Cl13": 2.51, "Ti1–Cl14": 2.54, "Cl12–Si15": 2.25}, "bader_charge_e": -0.6, "bader_charges_e": {"Ti1": 1.51, "C2": -0.13, "C4": -0.12, "C6": -0.14, "C8": -0.15, "C10": -0.12, "Cl12": -0.7, "Cl13": -0.64, "Cl14": -0.64, "Si15": 0.19}, "work_function_eV": {"clean": 4.58, "with_it": 4.47}, "d_band_centre_of_the_bonded_atoms_when_clean_eV": 1.02, "largest_move_of_a_slab_atom_Å": 0.3, "wavenumbers_cm-1": "46i 52 62 63 77 97 110 142 160 165 168 184 202 217 228 272 286 288 305 326 350 583 591 795 808 811 827 828 894 906 1003 1017 1056 1061 1128 1253 1362 1369 1424 1438 3114 3138 3143 3154 3162", "structure_Å": "Ti1 0.00 0.00 1.93; C2 0.11 -0.82 4.16; H3 1.01 -0.61 4.74; C4 -0.11 -1.96 3.35; H5 0.58 -2.78 3.19; C6 -1.38 -1.83 2.74; H7 -1.83 -2.56 2.07; C8 -1.94 -0.59 3.17; H9 -2.91 -0.19 2.88; C10 -1.03 0.01 4.07; H11 -1.17 0.96 4.57; Cl12 2.00 2.01 2.82; Cl13 -1.07 2.27 2.12; Cl14 2.33 -0.99 2.07; Si15 3.56 2.74 1.36; Si(s) 0.30 0.12 -0.76; Ti(s) -1.10 2.31 -0.24; Si(s) -1.95 -0.22 0.00; Ti(s) 2.42 -1.13 -0.25; Si(s) 4.57 2.82 -0.95; Ti(s) 2.08 2.01 -0.84; Ti(s) 3.22 4.84 -0.28; Si(s) 4.32 0.67 0.11"}}, "notes": ["Whatever has over nine atoms other than H is in a wider cell than the rest. Each energy is taken against its own cell's clean slab."], "run_times": ["a search for a fragment's poses with the learned potential PET-MAD (142 atoms): 2,064 s on 16 vCPUs (Intel Xeon).", "a search for a step's saddles with the learned potential PET-MAD (143 atoms): 6,040 s on 16 vCPUs (AMD EPYC).", "rev-vdW-DF2 search for a saddle and its ends in our DFT code, with the learned potential PET-MAD choosing the steps, 2 runs (143 atoms): 437 to 10,473 s each on 16 vCPUs (AMD EPYC, Intel Xeon).", "rev-vdW-DF2 relaxation of a slab in our DFT code (128 atoms): 98 s on 16 vCPUs (AMD EPYC).", "rev-vdW-DF2 single point on a slab in our DFT code, with a search for lower electronic states, 3 runs (128 to 143 atoms): 168 to 441 s each on 16 vCPUs (AMD EPYC, Intel Xeon).", "r²SCAN+rVV10 single point on a slab in our DFT code, with a search for lower electronic states, 2 runs (128 to 143 atoms): 222 to 363 s each on 16 vCPUs (AMD EPYC, Intel Xeon).", "optB88-vdW single point on a slab in our DFT code, with a search for lower electronic states, 2 runs (128 to 143 atoms): 154 to 189 s each on 16 vCPUs (Intel Xeon).", "RPBE single point on a slab in our DFT code, with a search for lower electronic states, 2 runs (128 to 143 atoms): 49 to 131 s each on 16 vCPUs (AMD EPYC, Intel Xeon).", "searches for saddles and their ends with a learned potential, and not DFT (143 atoms): 27 s on one shared H100.", "rev-vdW-DF2 force constants of an adsorbate by finite differences in our DFT code, 3 runs (143 atoms): 997 to 2,652 s each on 16 vCPUs (AMD EPYC, Intel Xeon)."]}